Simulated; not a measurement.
{"material": "amorphous La₀.₉Lu₀.₁O₁.₅ on GaN", "family": "amorphous insulators on GaN and silicon carbide", "design": {"channel": "GaN", "host": "La", "guest": "Lu", "share": 0.1, "nitrogen": 0}, "what": "one periodic stack of amorphous La₀.₉Lu₀.₁O₁.₅ and GaN(0001), with two interfaces", "formula": "Ga120La36Lu4H18N120O69", "method": "Quenched from the melt with the learned potential PET-MAD, and partly relaxed in r²SCAN with the channel's inner planes held. The barriers use this stack's line-up, HSE06 edges for the channel, and dielectric-dependent PBE0 edges for the vibrating glass. The channel is two mirrored halves, whose backs are capped with hydrogen and face each other across a gap.", "check_against_measurements": {"summary": "Barriers for holes were compared with 18 photoemission values from three groups, mostly of simple oxides on GaN. A change of insulator within one group's values was 0.63 eV off, against 1.03 eV for predicting no change, but among the metal oxides alone it was hardly better than predicting no change. Barriers for electrons failed the same check (1.6 eV off, no better than no change), and oxynitrides, the interface's own dipole and the other properties are unchecked.", "properties": {"barrier for holes": {"bar": "missed, with an error in a change of 0.63 eV, where 0.5 was allowed and predicting no change gives 1.03", "least_change_taken_as_resolved": "0.65 eV"}}, "failed": {"barrier for electrons": "an error in a change of 1.63 eV, against a bar of 0.50 and 1.60 for predicting no change"}}, "known_limit": "Against 12 measured cases on GaN and SiC, ten of this method's conduction edges were within about 0.8 eV, as often high as low. MgO's was about 3 eV too low, and that of an oxide of Al and Ti 1.5 eV too high. So a change in the barrier for electrons between insulators was no better than predicting none.", "caveats": ["By our own rule, a cell is partly crystallised if its cations' strongest Bragg peak is over half a perfect crystal's. Glassy ones have 0.15 to 0.4 of it, and some lie between.", "The hybrid's gaps of these glasses can miss those of real films by about 2 eV either way. Silica's is 9.9 eV against a measured 8.9 (Afanas'ev and Stesmans, 2000), and MgO's barriers on GaN are 2.3 eV for holes and 0.1 for electrons, against a measured 1.2 and 2.8 (Supardan and colleagues, 2019)."], "against_photoemission": "This very pair wasn't compared. In the check's La₂O₃ on GaN, the barrier for holes is 0.97 eV below one group's measured value. This design may miss by another amount.", "quench_ps": 13.8, "partly_crystallised": false, "strongest_bragg_peak_of_the_cations": 0.428, "barriers_ev": {"electrons": 2.331, "holes": -0.486}, "r2scan_gap_at_one_k_point_ev": 1.161, "largest_force_left_ev_angstrom": 0.217, "structure_from_learned_potential": {"lattice_angstrom": [[9.567, 5.524, 0.0], [-9.567, 5.524, 0.0], [0.0, 0.0, 49.181]], "sites_fractional": [["Ga", 0.9957, 0.4964, 0.571], ["Ga", 0.1675, 0.8321, 0.5714], ["Ga", 0.0038, 0.9998, 0.562], ["Ga", 0.1668, 0.3295, 0.5689], ["Ga", 0.3314, 0.6604, 0.571], ["Ga", 0.3327, 0.1626, 0.5714], ["Ga", 0.5058, 0.5007, 0.5725], ["Ga", 0.6628, 0.8299, 0.5711], ["Ga", 0.4929, 0.9894, 0.575], ["Ga", 0.6634, 0.3315, 0.5626], ["Ga", 0.8312, 0.6658, 0.5725], ["Ga", 0.8325, 0.1652, 0.5613], ["N", 0.1628, 0.6616, 0.558], ["N", 0.3349, 0.9975, 0.558], ["N", 0.1698, 0.165, 0.5555], ["N", 0.3356, 0.4959, 0.5577], ["N", 0.4975, 0.8307, 0.5578], ["N", 0.4968, 0.3302, 0.5568], ["N", 0.6685, 0.6675, 0.5576], ["N", 0.8338, 0.998, 0.5567], ["N", 0.6616, 0.1607, 0.5585], ["N", 0.8314, 0.4992, 0.5573], ["N", 0.9991, 0.8301, 0.5574], ["N", 0.999, 0.3331, 0.5562], ["Ga", 0.1673, 0.6667, 0.5182], ["Ga", 0.3337, 0.9995, 0.5185], ["Ga", 0.1694, 0.1684, 0.5161], ["Ga", 0.3351, 0.501, 0.518], ["Ga", 0.4989, 0.8329, 0.5183], ["Ga", 0.4969, 0.3335, 0.5169], ["Ga", 0.6665, 0.6661, 0.5182], ["Ga", 0.8316, 0.9969, 0.5156], ["Ga", 0.6627, 0.1638, 0.5162], ["Ga", 0.8353, 0.5023, 0.517], ["Ga", 0.0003, 0.8302, 0.517], ["Ga", 0.0028, 0.3365, 0.5163], ["N", 0.0, 0.5, 0.5047], ["N", 0.1667, 0.8333, 0.5047], ["N", 0.0, 0.0, 0.5047], ["N", 0.1667, 0.3333, 0.5047], ["N", 0.3333, 0.6667, 0.5047], ["N", 0.3333, 0.1667, 0.5047], ["N", 0.5, 0.5, 0.5047], ["N", 0.6667, 0.8333, 0.5047], ["N", 0.5, 0.0, 0.5047], ["N", 0.6667, 0.3333, 0.5047], ["N", 0.8333, 0.6667, 0.5047], ["N", 0.8333, 0.1667, 0.5047], ["Ga", 0.0, 0.5, 0.4649], ["Ga", 0.1667, 0.8333, 0.4649], ["Ga", 0.0, 0.0, 0.4649], ["Ga", 0.1667, 0.3333, 0.4649], ["Ga", 0.3333, 0.6667, 0.4649], ["Ga", 0.3333, 0.1667, 0.4649], ["Ga", 0.5, 0.5, 0.4649], ["Ga", 0.6667, 0.8333, 0.4649], ["Ga", 0.5, 0.0, 0.4649], ["Ga", 0.6667, 0.3333, 0.4649], ["Ga", 0.8333, 0.6667, 0.4649], ["Ga", 0.8333, 0.1667, 0.4649], ["N", 0.1667, 0.6667, 0.4519], ["N", 0.3333, 1.0, 0.4519], ["N", 0.1667, 0.1667, 0.4519], ["N", 0.3333, 0.5, 0.4519], ["N", 0.5, 0.8333, 0.4519], ["N", 0.5, 0.3333, 0.4519], ["N", 0.6667, 0.6667, 0.4519], ["N", 0.8333, 1.0, 0.4519], ["N", 0.6667, 0.1667, 0.4519], ["N", 0.8333, 0.5, 0.4519], ["N", 0.0, 0.8333, 0.4519], ["N", 1.0, 0.3333, 0.4519], ["Ga", 0.1667, 0.6667, 0.4121], ["Ga", 0.3333, 1.0, 0.4121], ["Ga", 0.1667, 0.1667, 0.4121], ["Ga", 0.3333, 0.5, 0.4121], ["Ga", 0.5, 0.8333, 0.4121], ["Ga", 0.5, 0.3333, 0.4121], ["Ga", 0.6667, 0.6667, 0.4121], ["Ga", 0.8333, 1.0, 0.4121], ["Ga", 0.6667, 0.1667, 0.4121], ["Ga", 0.8333, 0.5, 0.4121], ["Ga", 0.0, 0.8333, 0.4121], ["Ga", 1.0, 0.3333, 0.4121], ["N", 0.0, 0.5, 0.3991], ["N", 0.1667, 0.8333, 0.3991], ["N", 0.0, 0.0, 0.3991], ["N", 0.1667, 0.3333, 0.3991], ["N", 0.3333, 0.6667, 0.3991], ["N", 0.3333, 0.1667, 0.3991], ["N", 0.5, 0.5, 0.3991], ["N", 0.6667, 0.8333, 0.3991], ["N", 0.5, 0.0, 0.3991], ["N", 0.6667, 0.3333, 0.3991], ["N", 0.8333, 0.6667, 0.3991], ["N", 0.8333, 0.1667, 0.3991], ["Ga", 0.0, 0.5, 0.3593], ["Ga", 0.1667, 0.8333, 0.3593], ["Ga", 0.0, 0.0, 0.3593], ["Ga", 0.1667, 0.3333, 0.3593], ["Ga", 0.3333, 0.6667, 0.3593], ["Ga", 0.3333, 0.1667, 0.3593], ["Ga", 0.5, 0.5, 0.3593], ["Ga", 0.6667, 0.8333, 0.3593], ["Ga", 0.5, 0.0, 0.3593], ["Ga", 0.6667, 0.3333, 0.3593], ["Ga", 0.8333, 0.6667, 0.3593], ["Ga", 0.8333, 0.1667, 0.3593], ["N", 0.1667, 0.6667, 0.3462], ["N", 0.3333, 1.0, 0.3462], ["N", 0.1667, 0.1667, 0.3462], ["N", 0.3333, 0.5, 0.3462], ["N", 0.5, 0.8333, 0.3462], ["N", 0.5, 0.3333, 0.3462], ["N", 0.6667, 0.6667, 0.3462], ["N", 0.8333, 1.0, 0.3462], ["N", 0.6667, 0.1667, 0.3462], ["N", 0.8333, 0.5, 0.3462], ["N", 0.0, 0.8333, 0.3462], ["N", 1.0, 0.3333, 0.3462], ["H", 0.3333, 1.0, 0.3255], ["H", 0.1667, 0.1667, 0.3255], ["H", 0.3333, 0.5, 0.3255], ["H", 0.5, 0.8333, 0.3255], ["H", 0.6667, 0.6667, 0.3255], ["H", 0.6667, 0.1667, 0.3255], ["H", 0.8333, 0.5, 0.3255], ["H", 0.0, 0.8333, 0.3255], ["H", 1.0, 0.3333, 0.3255], ["Ga", 0.0035, 0.5049, 0.0088], ["Ga", 0.1685, 0.8368, 0.9985], ["Ga", 0.9996, 0.0116, 0.0], ["Ga", 0.1715, 0.33, 0.0066], ["Ga", 0.3329, 0.6652, 0.9985], ["Ga", 0.3407, 0.1651, 0.0011], ["Ga", 0.5058, 0.4997, 0.9975], ["Ga", 0.6652, 0.8322, 0.9991], ["Ga", 0.5037, 0.9991, 0.9969], ["Ga", 0.6763, 0.336, 0.9989], ["Ga", 0.8402, 0.6746, 0.9992], ["Ga", 0.8327, 0.1641, 0.0086], ["N", 0.1699, 0.6702, 0.0137], ["N", 0.3384, 0.9971, 0.013], ["N", 0.1731, 0.1668, 0.0148], ["N", 0.3368, 0.4997, 0.0123], ["N", 0.4988, 0.8308, 0.0122], ["N", 0.5087, 0.336, 0.0124], ["N", 0.6688, 0.6668, 0.0122], ["N", 0.8302, 0.9974, 0.015], ["N", 0.6669, 0.1665, 0.0133], ["N", 0.8367, 0.5045, 0.0139], ["N", 0.0046, 0.8439, 0.0122], ["N", 0.0033, 0.3342, 0.0129], ["Ga", 0.1706, 0.6709, 0.0538], ["Ga", 0.3343, 0.9991, 0.0524], ["Ga", 0.1676, 0.1644, 0.0542], ["Ga", 0.3369, 0.5028, 0.053], ["Ga", 0.5006, 0.8341, 0.052], ["Ga", 0.5009, 0.3343, 0.0523], ["Ga", 0.6668, 0.6666, 0.0521], ["Ga", 0.8326, 0.9964, 0.0544], ["Ga", 0.6628, 0.1659, 0.0535], ["Ga", 0.8306, 0.5007, 0.0539], ["Ga", 0.001, 0.8345, 0.0522], ["Ga", 0.0009, 0.3333, 0.0556], ["N", 0.0, 0.5, 0.0658], ["N", 0.1667, 0.8333, 0.0658], ["N", 0.0, 0.0, 0.0658], ["N", 0.1667, 0.3333, 0.0658], ["N", 0.3333, 0.6667, 0.0658], ["N", 0.3333, 0.1667, 0.0658], ["N", 0.5, 0.5, 0.0658], ["N", 0.6667, 0.8333, 0.0658], ["N", 0.5, 0.0, 0.0658], ["N", 0.6667, 0.3333, 0.0658], ["N", 0.8333, 0.6667, 0.0658], ["N", 0.8333, 0.1667, 0.0658], ["Ga", 0.0, 0.5, 0.1056], ["Ga", 0.1667, 0.8333, 0.1056], ["Ga", 0.0, 0.0, 0.1056], ["Ga", 0.1667, 0.3333, 0.1056], ["Ga", 0.3333, 0.6667, 0.1056], ["Ga", 0.3333, 0.1667, 0.1056], ["Ga", 0.5, 0.5, 0.1056], ["Ga", 0.6667, 0.8333, 0.1056], ["Ga", 0.5, 0.0, 0.1056], ["Ga", 0.6667, 0.3333, 0.1056], ["Ga", 0.8333, 0.6667, 0.1056], ["Ga", 0.8333, 0.1667, 0.1056], ["N", 0.1667, 0.6667, 0.1186], ["N", 0.3333, 1.0, 0.1186], ["N", 0.1667, 0.1667, 0.1186], ["N", 0.3333, 0.5, 0.1186], ["N", 0.5, 0.8333, 0.1186], ["N", 0.5, 0.3333, 0.1186], ["N", 0.6667, 0.6667, 0.1186], ["N", 0.8333, 1.0, 0.1186], ["N", 0.6667, 0.1667, 0.1186], ["N", 0.8333, 0.5, 0.1186], ["N", 0.0, 0.8333, 0.1186], ["N", 1.0, 0.3333, 0.1186], ["Ga", 0.1667, 0.6667, 0.1584], ["Ga", 0.3333, 1.0, 0.1584], ["Ga", 0.1667, 0.1667, 0.1584], ["Ga", 0.3333, 0.5, 0.1584], ["Ga", 0.5, 0.8333, 0.1584], ["Ga", 0.5, 0.3333, 0.1584], ["Ga", 0.6667, 0.6667, 0.1584], ["Ga", 0.8333, 1.0, 0.1584], ["Ga", 0.6667, 0.1667, 0.1584], ["Ga", 0.8333, 0.5, 0.1584], ["Ga", 0.0, 0.8333, 0.1584], ["Ga", 1.0, 0.3333, 0.1584], ["N", 0.0, 0.5, 0.1714], ["N", 0.1667, 0.8333, 0.1714], ["N", 0.0, 0.0, 0.1714], ["N", 0.1667, 0.3333, 0.1714], ["N", 0.3333, 0.6667, 0.1714], ["N", 0.3333, 0.1667, 0.1714], ["N", 0.5, 0.5, 0.1714], ["N", 0.6667, 0.8333, 0.1714], ["N", 0.5, 0.0, 0.1714], ["N", 0.6667, 0.3333, 0.1714], ["N", 0.8333, 0.6667, 0.1714], ["N", 0.8333, 0.1667, 0.1714], ["Ga", 0.0, 0.5, 0.2112], ["Ga", 0.1667, 0.8333, 0.2112], ["Ga", 0.0, 0.0, 0.2112], ["Ga", 0.1667, 0.3333, 0.2112], ["Ga", 0.3333, 0.6667, 0.2112], ["Ga", 0.3333, 0.1667, 0.2112], ["Ga", 0.5, 0.5, 0.2112], ["Ga", 0.6667, 0.8333, 0.2112], ["Ga", 0.5, 0.0, 0.2112], ["Ga", 0.6667, 0.3333, 0.2112], ["Ga", 0.8333, 0.6667, 0.2112], ["Ga", 0.8333, 0.1667, 0.2112], ["N", 0.1667, 0.6667, 0.2243], ["N", 0.3333, 1.0, 0.2243], ["N", 0.1667, 0.1667, 0.2243], ["N", 0.3333, 0.5, 0.2243], ["N", 0.5, 0.8333, 0.2243], ["N", 0.5, 0.3333, 0.2243], ["N", 0.6667, 0.6667, 0.2243], ["N", 0.8333, 1.0, 0.2243], ["N", 0.6667, 0.1667, 0.2243], ["N", 0.8333, 0.5, 0.2243], ["N", 0.0, 0.8333, 0.2243], ["N", 1.0, 0.3333, 0.2243], ["H", 0.3333, 1.0, 0.245], ["H", 0.1667, 0.1667, 0.245], ["H", 0.3333, 0.5, 0.245], ["H", 0.5, 0.8333, 0.245], ["H", 0.6667, 0.6667, 0.245], ["H", 0.6667, 0.1667, 0.245], ["H", 0.8333, 0.5, 0.245], ["H", 0.0, 0.8333, 0.245], ["H", 1.0, 0.3333, 0.245], ["O", 0.3256, 0.1657, 0.6078], ["La", 0.0308, 0.3971, 0.8777], ["O", 0.9618, 0.1274, 0.7747], ["La", 0.8432, 0.9101, 0.7505], ["O", 0.8378, 0.1928, 0.8585], ["La", 0.9781, 0.7451, 0.6929], ["O", 0.2705, 0.9481, 0.9101], ["O", 0.3141, 0.7948, 0.656], ["O", 0.1202, 0.1947, 0.8426], ["O", 0.7781, 0.5126, 0.8326], ["O", 0.7212, 0.3437, 0.7134], ["O", 0.7763, 0.2696, 0.6551], ["La", 0.4648, 0.8672, 0.8065], ["O", 0.2884, 0.4353, 0.7792], ["O", 0.1645, 0.8282, 0.6083], ["O", 0.334, 0.2082, 0.6672], ["La", 0.5945, 0.099, 0.8674], ["La", 0.3139, 0.0102, 0.6402], ["O", 0.2771, 0.04, 0.8492], ["O", 0.4923, 0.9808, 0.6119], ["O", 0.8382, 0.964, 0.8231], ["Lu", 0.5221, 0.8828, 0.7297], ["O", 0.108, 0.3502, 0.6589], ["O", 0.6722, 0.9697, 0.8947], ["O", 0.6225, 0.1203, 0.818], ["La", 0.57, 0.6154, 0.6892], ["O", 0.0479, 0.9792, 0.7226], ["O", 0.9126, 0.9535, 0.9158], ["La", 0.1058, 0.01, 0.8152], ["O", 0.3226, 0.6458, 0.6081], ["O", 0.076, 0.9228, 0.6615], ["O", 0.2355, 0.788, 0.7939], ["O", 0.6804, 0.8601, 0.6072], ["Lu", 0.4892, 0.7985, 0.6345], ["La", 0.4803, 0.2259, 0.7214], ["Lu", 0.1507, 0.6564, 0.6287], ["O", 0.719, 0.3405, 0.963], ["O", 0.7422, 0.5109, 0.9184], ["La", 0.8313, 0.8386, 0.6382], ["O", 0.4024, 0.9823, 0.7315], ["La", 0.5225, 0.3049, 0.9364], ["La", 0.7915, 0.4765, 0.6395], ["O", 0.3954, 0.3854, 0.7233], ["O", 0.3383, 0.1563, 0.9646], ["O", 0.0116, 0.5859, 0.8921], ["O", 0.4235, 0.873, 0.854], ["La", 0.805, 0.0737, 0.9379], ["O", 0.7257, 0.7446, 0.8668], ["La", 0.7513, 0.7247, 0.8185], ["La", 0.2886, 0.4486, 0.8259], ["La", 0.8328, 0.224, 0.6987], ["O", 0.0657, 0.4483, 0.8288], ["O", 0.7298, 0.009, 0.719], ["La", 0.0036, 0.6074, 0.8122], ["O", 0.5053, 0.4981, 0.9602], ["O", 0.6388, 0.8029, 0.6627], ["O", 0.8624, 0.6753, 0.9627], ["La", 0.3175, 0.236, 0.8721], ["O", 0.8438, 0.4087, 0.7865], ["O", 0.0381, 0.6655, 0.7305], ["O", 0.303, 0.6458, 0.9622], ["O", 0.0656, 0.303, 0.7138], ["La", 0.5995, 0.332, 0.8052], ["O", 0.2763, 0.251, 0.9179], ["O", 0.487, 0.6832, 0.8246], ["O", 0.0014, 0.0929, 0.9671], ["O", 0.6575, 0.5644, 0.7844], ["La", 0.9317, 0.237, 0.6293], ["O", 0.1686, 0.828, 0.9615], ["La", 0.1703, 0.2454, 0.7516], ["O", 0.5228, 0.5605, 0.9053], ["O", 0.1315, 0.2881, 0.6042], ["La", 0.4927, 0.7189, 0.8747], ["La", 0.8718, 0.9943, 0.8699], ["O", 0.3788, 0.56, 0.6625], ["La", 0.8016, 0.5173, 0.7491], ["O", 0.5272, 0.4897, 0.6085], ["La", 0.1791, 0.8805, 0.7555], ["La", 0.1964, 0.8239, 0.8715], ["La", 0.9275, 0.5214, 0.9372], ["La", 0.3182, 0.4901, 0.9281], ["O", 0.9715, 0.4709, 0.6081], ["O", 0.238, 0.098, 0.7743], ["O", 0.342, 0.7076, 0.9084], ["La", 0.3262, 0.3682, 0.633], ["O", 0.8452, 0.6651, 0.6089], ["O", 0.9128, 0.0657, 0.6573], ["O", 0.7386, 0.6819, 0.7269], ["O", 0.0125, 0.5865, 0.6635], ["Lu", 0.3445, 0.8419, 0.9396], ["La", 0.1383, 0.0218, 0.9381], ["La", 0.6829, 0.5083, 0.8738], ["O", 0.5254, 0.0017, 0.9599], ["O", 0.5449, 0.2646, 0.8881], ["La", 0.1057, 0.1327, 0.6833], ["O", 0.2695, 0.4662, 0.875], ["O", 0.4228, 0.6733, 0.7175], ["La", 0.8743, 0.208, 0.8103], ["O", 0.4756, 0.3953, 0.8398], ["O", 0.9515, 0.8094, 0.7806], ["O", 0.5798, 0.8268, 0.7665], ["O", 0.9466, 0.3135, 0.9228], ["La", 0.7195, 0.7083, 0.9336], ["O", 0.7718, 0.6341, 0.6667], ["La", 0.204, 0.5358, 0.6901], ["O", 0.0114, 0.7959, 0.839], ["O", 0.5664, 0.3231, 0.7599], ["O", 0.6928, 0.8569, 0.9626], ["La", 0.4932, 0.5686, 0.7569]]}, "structure_after_r2scan": {"lattice_angstrom": [[9.567, 5.524, 0.0], [-9.567, 5.524, 0.0], [0.0, 0.0, 49.181]], "sites_fractional": [["Ga", 0.9964, 0.498, 0.5709], ["Ga", 0.1683, 0.833, 0.572], ["Ga", 0.0048, 0.0013, 0.5633], ["Ga", 0.1682, 0.3303, 0.5696], ["Ga", 0.3332, 0.6609, 0.5713], ["Ga", 0.3333, 0.1622, 0.5714], ["Ga", 0.5109, 0.4981, 0.5726], ["Ga", 0.6612, 0.8273, 0.5718], ["Ga", 0.4932, 0.9888, 0.5754], ["Ga", 0.6633, 0.3333, 0.5643], ["Ga", 0.8325, 0.6677, 0.5732], ["Ga", 0.8344, 0.1668, 0.5627], ["N", 0.1645, 0.663, 0.5578], ["N", 0.3354, 0.9971, 0.558], ["N", 0.1699, 0.1654, 0.5556], ["N", 0.339, 0.496, 0.5581], ["N", 0.4985, 0.8308, 0.5577], ["N", 0.4965, 0.3277, 0.556], ["N", 0.6697, 0.6673, 0.5575], ["N", 0.8335, 0.9982, 0.5573], ["N", 0.6633, 0.1625, 0.5587], ["N", 0.8313, 0.5003, 0.5573], ["N", 0.0006, 0.8319, 0.5575], ["N", 0.0005, 0.3341, 0.5562], ["Ga", 0.1676, 0.667, 0.5185], ["Ga", 0.3337, 0.9994, 0.5188], ["Ga", 0.1693, 0.1683, 0.5167], ["Ga", 0.3356, 0.5009, 0.5186], ["Ga", 0.499, 0.8329, 0.5187], ["Ga", 0.4973, 0.3332, 0.517], ["Ga", 0.6667, 0.6661, 0.5185], ["Ga", 0.8317, 0.9971, 0.5164], ["Ga", 0.6628, 0.1641, 0.5171], ["Ga", 0.8347, 0.5021, 0.5175], ["Ga", 0.0004, 0.8307, 0.5176], ["Ga", 0.0026, 0.3362, 0.5168], ["N", 0.0, 0.5, 0.5047], ["N", 0.1667, 0.8333, 0.5047], ["N", 0.0, 0.0, 0.5047], ["N", 0.1667, 0.3333, 0.5047], ["N", 0.3333, 0.6667, 0.5047], ["N", 0.3333, 0.1667, 0.5047], ["N", 0.5, 0.5, 0.5047], ["N", 0.6667, 0.8333, 0.5047], ["N", 0.5, 0.0, 0.5047], ["N", 0.6667, 0.3333, 0.5047], ["N", 0.8333, 0.6667, 0.5047], ["N", 0.8333, 0.1667, 0.5047], ["Ga", 0.0, 0.5, 0.4649], ["Ga", 0.1667, 0.8333, 0.4649], ["Ga", 0.0, 0.0, 0.4649], ["Ga", 0.1667, 0.3333, 0.4649], ["Ga", 0.3333, 0.6667, 0.4649], ["Ga", 0.3333, 0.1667, 0.4649], ["Ga", 0.5, 0.5, 0.4649], ["Ga", 0.6667, 0.8333, 0.4649], ["Ga", 0.5, 0.0, 0.4649], ["Ga", 0.6667, 0.3333, 0.4649], ["Ga", 0.8333, 0.6667, 0.4649], ["Ga", 0.8333, 0.1667, 0.4649], ["N", 0.1667, 0.6667, 0.4519], ["N", 0.3333, 1.0, 0.4519], ["N", 0.1667, 0.1667, 0.4519], ["N", 0.3333, 0.5, 0.4519], ["N", 0.5, 0.8333, 0.4519], ["N", 0.5, 0.3333, 0.4519], ["N", 0.6667, 0.6667, 0.4519], ["N", 0.8333, 1.0, 0.4519], ["N", 0.6667, 0.1667, 0.4519], ["N", 0.8333, 0.5, 0.4519], ["N", 0.0, 0.8333, 0.4519], ["N", 1.0, 0.3333, 0.4519], ["Ga", 0.1667, 0.6667, 0.4121], ["Ga", 0.3333, 1.0, 0.4121], ["Ga", 0.1667, 0.1667, 0.4121], ["Ga", 0.3333, 0.5, 0.4121], ["Ga", 0.5, 0.8333, 0.4121], ["Ga", 0.5, 0.3333, 0.4121], ["Ga", 0.6667, 0.6667, 0.4121], ["Ga", 0.8333, 1.0, 0.4121], ["Ga", 0.6667, 0.1667, 0.4121], ["Ga", 0.8333, 0.5, 0.4121], ["Ga", 0.0, 0.8333, 0.4121], ["Ga", 1.0, 0.3333, 0.4121], ["N", 0.0, 0.5, 0.3991], ["N", 0.1667, 0.8333, 0.3991], ["N", 0.0, 0.0, 0.3991], ["N", 0.1667, 0.3333, 0.3991], ["N", 0.3333, 0.6667, 0.3991], ["N", 0.3333, 0.1667, 0.3991], ["N", 0.5, 0.5, 0.3991], ["N", 0.6667, 0.8333, 0.3991], ["N", 0.5, 0.0, 0.3991], ["N", 0.6667, 0.3333, 0.3991], ["N", 0.8333, 0.6667, 0.3991], ["N", 0.8333, 0.1667, 0.3991], ["Ga", 0.0, 0.5, 0.3593], ["Ga", 0.1667, 0.8333, 0.3593], ["Ga", 0.0, 0.0, 0.3593], ["Ga", 0.1667, 0.3333, 0.3593], ["Ga", 0.3333, 0.6667, 0.3593], ["Ga", 0.3333, 0.1667, 0.3593], ["Ga", 0.5, 0.5, 0.3593], ["Ga", 0.6667, 0.8333, 0.3593], ["Ga", 0.5, 0.0, 0.3593], ["Ga", 0.6667, 0.3333, 0.3593], ["Ga", 0.8333, 0.6667, 0.3593], ["Ga", 0.8333, 0.1667, 0.3593], ["N", 0.1667, 0.6667, 0.3462], ["N", 0.3333, 1.0, 0.3462], ["N", 0.1667, 0.1667, 0.3462], ["N", 0.3333, 0.5, 0.3462], ["N", 0.5, 0.8333, 0.3462], ["N", 0.5, 0.3333, 0.3462], ["N", 0.6667, 0.6667, 0.3462], ["N", 0.8333, 1.0, 0.3462], ["N", 0.6667, 0.1667, 0.3462], ["N", 0.8333, 0.5, 0.3462], ["N", 0.0, 0.8333, 0.3462], ["N", 1.0, 0.3333, 0.3462], ["H", 0.3333, 1.0, 0.3255], ["H", 0.1667, 0.1667, 0.3255], ["H", 0.3333, 0.5, 0.3255], ["H", 0.5, 0.8333, 0.3255], ["H", 0.6667, 0.6667, 0.3255], ["H", 0.6667, 0.1667, 0.3255], ["H", 0.8333, 0.5, 0.3255], ["H", 0.0, 0.8333, 0.3255], ["H", 1.0, 0.3333, 0.3255], ["Ga", 0.0018, 0.5067, 0.0081], ["Ga", 0.1643, 0.8385, 0.9988], ["Ga", 0.0008, 0.0169, 0.0033], ["Ga", 0.1533, 0.3126, 0.0003], ["Ga", 0.3289, 0.6651, 0.9981], ["Ga", 0.338, 0.1659, 0.001], ["Ga", 0.4973, 0.501, 0.9979], ["Ga", 0.6639, 0.837, 0.9998], ["Ga", 0.5012, 0.9992, 0.9965], ["Ga", 0.6737, 0.3356, 0.9976], ["Ga", 0.8344, 0.6788, 0.9985], ["Ga", 0.8424, 0.1651, 0.0045], ["N", 0.1674, 0.6729, 0.0138], ["N", 0.3373, 0.9983, 0.0128], ["N", 0.1759, 0.1674, 0.0162], ["N", 0.3227, 0.4918, 0.011], ["N", 0.4951, 0.8313, 0.0124], ["N", 0.5074, 0.3372, 0.012], ["N", 0.6633, 0.6686, 0.0125], ["N", 0.8292, 0.997, 0.0161], ["N", 0.6719, 0.1665, 0.0115], ["N", 0.8344, 0.5076, 0.0127], ["N", 0.0006, 0.8444, 0.0127], ["N", 0.0012, 0.3387, 0.0143], ["Ga", 0.17, 0.6705, 0.0534], ["Ga", 0.3343, 0.9997, 0.052], ["Ga", 0.1687, 0.1669, 0.0543], ["Ga", 0.3323, 0.4989, 0.0514], ["Ga", 0.4994, 0.8337, 0.0517], ["Ga", 0.5009, 0.3346, 0.0517], ["Ga", 0.6658, 0.6669, 0.0519], ["Ga", 0.832, 0.9979, 0.0546], ["Ga", 0.6651, 0.1658, 0.0519], ["Ga", 0.8304, 0.5009, 0.0529], ["Ga", 0.0004, 0.8346, 0.0523], ["Ga", 0.0011, 0.3332, 0.0545], ["N", 0.0, 0.5, 0.0658], ["N", 0.1667, 0.8333, 0.0658], ["N", 0.0, 0.0, 0.0658], ["N", 0.1667, 0.3333, 0.0658], ["N", 0.3333, 0.6667, 0.0658], ["N", 0.3333, 0.1667, 0.0658], ["N", 0.5, 0.5, 0.0658], ["N", 0.6667, 0.8333, 0.0658], ["N", 0.5, 0.0, 0.0658], ["N", 0.6667, 0.3333, 0.0658], ["N", 0.8333, 0.6667, 0.0658], ["N", 0.8333, 0.1667, 0.0658], ["Ga", 0.0, 0.5, 0.1056], ["Ga", 0.1667, 0.8333, 0.1056], ["Ga", 0.0, 0.0, 0.1056], ["Ga", 0.1667, 0.3333, 0.1056], ["Ga", 0.3333, 0.6667, 0.1056], ["Ga", 0.3333, 0.1667, 0.1056], ["Ga", 0.5, 0.5, 0.1056], ["Ga", 0.6667, 0.8333, 0.1056], ["Ga", 0.5, 0.0, 0.1056], ["Ga", 0.6667, 0.3333, 0.1056], ["Ga", 0.8333, 0.6667, 0.1056], ["Ga", 0.8333, 0.1667, 0.1056], ["N", 0.1667, 0.6667, 0.1186], ["N", 0.3333, 1.0, 0.1186], ["N", 0.1667, 0.1667, 0.1186], ["N", 0.3333, 0.5, 0.1186], ["N", 0.5, 0.8333, 0.1186], ["N", 0.5, 0.3333, 0.1186], ["N", 0.6667, 0.6667, 0.1186], ["N", 0.8333, 1.0, 0.1186], ["N", 0.6667, 0.1667, 0.1186], ["N", 0.8333, 0.5, 0.1186], ["N", 0.0, 0.8333, 0.1186], ["N", 1.0, 0.3333, 0.1186], ["Ga", 0.1667, 0.6667, 0.1584], ["Ga", 0.3333, 1.0, 0.1584], ["Ga", 0.1667, 0.1667, 0.1584], ["Ga", 0.3333, 0.5, 0.1584], ["Ga", 0.5, 0.8333, 0.1584], ["Ga", 0.5, 0.3333, 0.1584], ["Ga", 0.6667, 0.6667, 0.1584], ["Ga", 0.8333, 1.0, 0.1584], ["Ga", 0.6667, 0.1667, 0.1584], ["Ga", 0.8333, 0.5, 0.1584], ["Ga", 0.0, 0.8333, 0.1584], ["Ga", 1.0, 0.3333, 0.1584], ["N", 0.0, 0.5, 0.1714], ["N", 0.1667, 0.8333, 0.1714], ["N", 0.0, 0.0, 0.1714], ["N", 0.1667, 0.3333, 0.1714], ["N", 0.3333, 0.6667, 0.1714], ["N", 0.3333, 0.1667, 0.1714], ["N", 0.5, 0.5, 0.1714], ["N", 0.6667, 0.8333, 0.1714], ["N", 0.5, 0.0, 0.1714], ["N", 0.6667, 0.3333, 0.1714], ["N", 0.8333, 0.6667, 0.1714], ["N", 0.8333, 0.1667, 0.1714], ["Ga", 0.0, 0.5, 0.2112], ["Ga", 0.1667, 0.8333, 0.2112], ["Ga", 0.0, 0.0, 0.2112], ["Ga", 0.1667, 0.3333, 0.2112], ["Ga", 0.3333, 0.6667, 0.2112], ["Ga", 0.3333, 0.1667, 0.2112], ["Ga", 0.5, 0.5, 0.2112], ["Ga", 0.6667, 0.8333, 0.2112], ["Ga", 0.5, 0.0, 0.2112], ["Ga", 0.6667, 0.3333, 0.2112], ["Ga", 0.8333, 0.6667, 0.2112], ["Ga", 0.8333, 0.1667, 0.2112], ["N", 0.1667, 0.6667, 0.2243], ["N", 0.3333, 1.0, 0.2243], ["N", 0.1667, 0.1667, 0.2243], ["N", 0.3333, 0.5, 0.2243], ["N", 0.5, 0.8333, 0.2243], ["N", 0.5, 0.3333, 0.2243], ["N", 0.6667, 0.6667, 0.2243], ["N", 0.8333, 1.0, 0.2243], ["N", 0.6667, 0.1667, 0.2243], ["N", 0.8333, 0.5, 0.2243], ["N", 0.0, 0.8333, 0.2243], ["N", 1.0, 0.3333, 0.2243], ["H", 0.3333, 1.0, 0.245], ["H", 0.1667, 0.1667, 0.245], ["H", 0.3333, 0.5, 0.245], ["H", 0.5, 0.8333, 0.245], ["H", 0.6667, 0.6667, 0.245], ["H", 0.6667, 0.1667, 0.245], ["H", 0.8333, 0.5, 0.245], ["H", 0.0, 0.8333, 0.245], ["H", 1.0, 0.3333, 0.245], ["O", 0.3254, 0.1661, 0.6075], ["La", 0.0012, 0.4104, 0.8763], ["O", 0.9288, 0.1505, 0.7759], ["La", 0.8146, 0.9332, 0.7522], ["O", 0.7976, 0.2104, 0.859], ["La", 0.0243, 0.7433, 0.6887], ["O", 0.2335, 0.959, 0.9115], ["O", 0.3104, 0.8008, 0.6565], ["O", 0.072, 0.2004, 0.8485], ["O", 0.7396, 0.5158, 0.8322], ["O", 0.6932, 0.3758, 0.7109], ["O", 0.7688, 0.2788, 0.6543], ["La", 0.428, 0.8831, 0.8067], ["O", 0.2593, 0.4603, 0.7781], ["O", 0.1682, 0.8306, 0.6086], ["O", 0.3527, 0.2212, 0.6676], ["La", 0.5537, 0.118, 0.8663], ["La", 0.3237, 0.0186, 0.6409], ["O", 0.2421, 0.0559, 0.8513], ["O", 0.4936, 0.9803, 0.6118], ["O", 0.8011, 0.9798, 0.8241], ["Lu", 0.4925, 0.9021, 0.7294], ["O", 0.146, 0.3504, 0.6592], ["O", 0.6304, 0.9916, 0.8975], ["O", 0.5806, 0.1352, 0.817], ["La", 0.5917, 0.645, 0.6892], ["O", 0.0406, 0.0256, 0.7273], ["O", 0.8887, 0.9873, 0.9183], ["La", 0.0678, 0.025, 0.8179], ["O", 0.3243, 0.6449, 0.6079], ["O", 0.0929, 0.9392, 0.6624], ["O", 0.1998, 0.8096, 0.7948], ["O", 0.6725, 0.8439, 0.6077], ["Lu", 0.4936, 0.7955, 0.6365], ["La", 0.451, 0.2482, 0.7176], ["Lu", 0.1576, 0.6583, 0.6285], ["O", 0.7034, 0.3425, 0.9612], ["O", 0.714, 0.5319, 0.9196], ["La", 0.8494, 0.8576, 0.6388], ["O", 0.3692, 0.0032, 0.7291], ["La", 0.5009, 0.3276, 0.9364], ["La", 0.7825, 0.4831, 0.6393], ["O", 0.3366, 0.3962, 0.717], ["O", 0.3179, 0.1607, 0.9648], ["O", 0.962, 0.5916, 0.8893], ["O", 0.3882, 0.8879, 0.8544], ["La", 0.7556, 0.0983, 0.9365], ["O", 0.6946, 0.7641, 0.8695], ["La", 0.7123, 0.7421, 0.82], ["La", 0.2597, 0.4677, 0.8248], ["La", 0.8083, 0.2514, 0.7012], ["O", 0.0323, 0.4635, 0.828], ["O", 0.6997, 0.0378, 0.7206], ["La", 0.9657, 0.6215, 0.8116], ["O", 0.4917, 0.5121, 0.9611], ["O", 0.6599, 0.8309, 0.6634], ["O", 0.8457, 0.6993, 0.9623], ["La", 0.2878, 0.2585, 0.8726], ["O", 0.8043, 0.421, 0.785], ["O", 0.0093, 0.6952, 0.733], ["O", 0.2987, 0.6648, 0.9621], ["O", 0.0359, 0.3198, 0.7128], ["La", 0.5575, 0.3492, 0.8033], ["O", 0.2517, 0.2672, 0.92], ["O", 0.4525, 0.6981, 0.8257], ["O", 0.014, 0.1629, 0.976], ["O", 0.6295, 0.5869, 0.7855], ["La", 0.9526, 0.2665, 0.6336], ["O", 0.1462, 0.8281, 0.9623], ["La", 0.1373, 0.2604, 0.753], ["O", 0.4907, 0.5842, 0.9076], ["O", 0.1341, 0.2895, 0.6046], ["La", 0.4568, 0.7331, 0.8753], ["La", 0.8395, 0.018, 0.8708], ["O", 0.4095, 0.5848, 0.6581], ["La", 0.7718, 0.5434, 0.7488], ["O", 0.5509, 0.4723, 0.6072], ["La", 0.1502, 0.9128, 0.7572], ["La", 0.1612, 0.8361, 0.8714], ["La", 0.9072, 0.5423, 0.9354], ["La", 0.2833, 0.5012, 0.9278], ["O", 0.9722, 0.4758, 0.6074], ["O", 0.2105, 0.1253, 0.7795], ["O", 0.2866, 0.7106, 0.9074], ["La", 0.3407, 0.3735, 0.633], ["O", 0.8543, 0.6775, 0.6092], ["O", 0.9278, 0.0792, 0.6558], ["O", 0.6977, 0.7019, 0.7311], ["O", 0.0164, 0.5645, 0.6627], ["Lu", 0.3184, 0.8544, 0.9388], ["La", 0.1162, 0.0423, 0.9379], ["La", 0.6687, 0.5301, 0.874], ["O", 0.5092, 0.0075, 0.9593], ["O", 0.519, 0.2876, 0.8888], ["La", 0.1101, 0.1427, 0.6849], ["O", 0.2435, 0.4807, 0.8744], ["O", 0.4229, 0.6981, 0.715], ["La", 0.8334, 0.2279, 0.81], ["O", 0.438, 0.4081, 0.8384], ["O", 0.9211, 0.8364, 0.7816], ["O", 0.5426, 0.8444, 0.7666], ["O", 0.9297, 0.3393, 0.923], ["La", 0.6963, 0.7318, 0.9335], ["O", 0.801, 0.6594, 0.6678], ["La", 0.2251, 0.5223, 0.6923], ["O", 0.9734, 0.805, 0.8402], ["O", 0.5242, 0.3618, 0.7562], ["O", 0.6959, 0.8915, 0.9646], ["La", 0.4673, 0.5868, 0.7563]]}, "definitions": "The barrier for holes is the channel's valence edge less the insulator's, and that for electrons is the insulator's conduction edge less the channel's. By our own rule, the glass's valence edge passes over one filled level for every 20 anions, which in oxides usually puts it 0.2 to 0.7 eV under the highest, and with nitrogen can put it further. Its conduction edge passes over up to as many empty levels that are spread over fewer than ten atoms.", "run_times": ["r²SCAN and HSE06 on the channel's crystal (4 atoms): 11 s on 16 vCPUs (Intel Xeon).", "melt, quench and vibrations of the glass with PET-MAD, 6 runs (95 atoms): 823 to 1,118 s each on 4 vCPUs (AMD EPYC, Intel Xeon).", "r²SCAN relaxation of the glass in the DFT code, 6 runs (95 atoms): 360 to 1,036 s each on 16 vCPUs (Intel Xeon).", "levels of the glass in the DFT code, once with HSE06 and twice with dielectric-dependent PBE0, 6 runs (95 atoms): 427 to 945 s each on 16 vCPUs (Intel Xeon).", "melt and quench of the insulator on the channel with PET-MAD, 10 runs (277 atoms): 819 to 1,405 s each on 16 vCPUs (AMD EPYC, Intel Xeon).", "r²SCAN relaxation of the stack in the DFT code, 10 runs (367 atoms): 796 to 1,752 s each on 16 vCPUs (Intel Xeon)."]}